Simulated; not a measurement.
{"film": "amorphous Ga–Zn oxide (Ga:Zn = 5:1)", "defect": "one H in an oxygen vacancy", "method": "Plane-wave PAW DFT in VASP 6.6.1, with the potentials In_d, Ga_d_GW, Zn, O and H, at 450 eV, in a periodic amorphous cell of about 72 metal atoms, made self-consistent at the one k-point (¼, ¼, ¼). Each run begins with a rough one in PBEsol, which in a charged cell gives a BRMIX warning, as it starts from neutral atoms. Every run is a single point at a structure that r²SCAN relaxed in our DFT code, in a cell that a learned potential had quenched. A defect's structure is a minimum from a search about one site. It needn't be the lowest there, nor its charge the stable one. The cell has one defect for about 100 O, and a uniform background cancels any charge. Its O are matched to the perfect film's by the least movement, which also names any vacant site, and a distance from the defect is from the nearest of that site and its H. r²SCAN and LAK are meta-GGAs, and HSE06 is a screened hybrid. A quadrupole coupling, as NMR sees it, is C_Q = eQV_zz/h, where V_zz is the largest principal value in size of the electric field gradient at the nucleus, with the atoms at rest and no spin. η is that tensor's asymmetry, from 0 to 1, and near 1 the sign of C_Q means little. Q is 2.85783 for ²H, −25.58 for ¹⁷O, 772 for ¹¹⁵In, 107 for ⁷¹Ga and 122 for ⁶⁷Zn, in mb (Pyykkö, Mol. Phys. 116, 1328, 2018), the last good to 8%. The cores are frozen, so their polarisation is left out. The atoms described are any H, any hydroxyl's O, the nearest metal to any H on metal and, where electrons are trapped, the nearby metal or pair of metals whose spheres gain most s electrons in r²SCAN. Beside an H, those must also match the metals that hold the electrons in our DFT code. If that leaves no O or no metal, the most changed one is added, which is that within 4 Å whose 1s level the defect moves most, up or down. In, Ga and Zn count as bonded to O within 2.65, 2.35 and 2.5 Å, and to H within 2.45, 2.2 and 2.25, and H to O within 1.3.", "film's_making": "The film is modelled by 8 cubic, periodic and stoichiometric cells of 174 atoms, with no surface and no hydrogen of their own. A learned potential cooled each from a melt, at 10 K/ps from 1,900 to 700 K, at no pressure. r²SCAN relaxed the cells to zero pressure, though a cube keeps a shear stress of about 1 GPa, and aged them: it put a vacancy (neutral, and +2) or a proton at each O, or a hydride beside each metal atom, relaxed, undid that and relaxed again, and kept any form that was over 0.04 eV lower with no O–O or metal–metal bond. A wider search can still find lower ones. A sputtered or ALD film isn't made so, and its structure may differ.", "known_errors": "Against PySCF's r²SCAN with all electrons in 11 small molecules, the gradients at In, Ga and Zn were on average 10 to 12% too small with the usual potentials, and 2 to 4% with semicore ones, which free the next s and p shells. With either they were about 4% too small at O, and 3% too large at H. In four cells of amorphous InGaZnO₄, semicore potentials raised In's by 10%, Ga's by 9% and Zn's by 4%. No value here is corrected for that. In five defects' cells with the usual potentials, a cutoff of 600 eV or four k-points moved an element's in r²SCAN by under 1% on average. No larger cell was tried, and no second code has repeated a film.", "lab_check": "Against seven measured couplings of Zn, Ga and O in crystalline oxides and hydroxides, r²SCAN's median miss was 20%, which misses our bar of 15%, LAK's 20% and HSE06's 18%. r²SCAN's were 20 to 26% too small at three Ga, 43% at the one Zn, and up to 17% too large at three O. With semicore potentials, which we tried afterwards, its median miss was 18%. We found none at In or H, or in a film.", "series": "Quadrupole couplings: single H atoms in oxygen vacancies in amorphous Ga–Zn oxide (Ga:Zn = 5:1)", "cell": {"name": "cell 6, site 141", "atoms_with_no_defect": "Ga60 Zn12 O102", "side_Å": 12.78, "film's_density_g/cm³": 5.2}, "charge": "+1", "hydrogen_is": "H on metal", "metals_about_the_vacant_site_in_the_perfect_film": "Ga2Zn", "atoms_within_4_Å_of_the_defect_or_described_below,_by_their_numbers_in_this_cell,_xyz_in_Å": "the vacant site: -0.11 -0.22 -0.01; H 173: 0.00 0.00 0.00; Ga 44: -1.30 0.81 -0.31; Zn 66: 2.06 0.42 -0.22; O 72: 1.98 -1.50 -0.50; O 105: 1.39 1.97 -1.19; O 135: -2.80 -0.02 0.38; O 149: 0.27 -1.11 2.58; Ga 48: -0.42 -2.48 1.62; Ga 57: 0.74 -2.48 -1.48; O 170: -1.54 1.15 -2.12; O 107: -0.66 -1.74 -2.44; O 108: -1.77 2.27 0.69; O 77: -0.21 -3.24 -0.05; Ga 18: -0.52 -0.05 -3.14; O 91: 2.70 0.94 1.67; O 125: -2.23 -2.29 1.54; O 151: 1.29 0.16 -3.11; Ga 42: -3.33 -1.69 -0.18; Ga 14: 1.40 3.34 0.00; O 74: 0.86 3.22 1.75; Ga 53: -3.21 1.16 1.79; Ga 49: -0.46 0.10 3.85", "nuclei": [{"nucleus": "²H of atom 173", "is": "an H on metal", "neighbours_(and_how_many_O_each_metal_has)": "Ga at 1.56 Å (3 O), Zn at 2.11 Å (4 O); nearest O at 2.54 and 2.69 Å", "C_Q_MHz": {"r²SCAN": 0.078, "LAK": 0.081, "HSE06": 0.079}, "η": {"r²SCAN": 0.11, "LAK": 0.11, "HSE06": 0.11}}, {"nucleus": "¹⁷O of atom 149", "is": "the most changed O within 4 Å", "neighbours_(and_how_many_O_each_metal_has)": "Ga at 1.81 Å (4 O), Ga at 1.90 Å (4 O), Zn at 1.93 Å (3 O)", "from_the_defect_Å": 2.77, "in_the_perfect_film": "Ga at 1.81 Å (4 O), Ga at 1.85 Å (4 O), Zn at 1.90 Å (4 O)", "moved_from_there_Å": 0.21, "in_the_perfect_film_in_r²SCAN": {"C_Q_MHz": 5.99, "η": 0.6}, "C_Q_MHz": {"r²SCAN": 5.28, "LAK": 4.93, "HSE06": 5.43}, "η": {"r²SCAN": 0.87, "LAK": 0.88, "HSE06": 0.88}}, {"nucleus": "⁷¹Ga of atom 44", "is": "the nearest metal to an H on metal", "neighbours": "O at 1.83, 1.85 and 1.86 Å; H at 1.56 Å; nearest metal Ga at 2.87 Å", "from_the_defect_Å": 1.56, "in_the_perfect_film": "O at 1.81, 1.81, 1.83 and 1.85 Å; nearest metal Ga at 2.87 Å", "moved_from_there_Å": 0.22, "in_the_perfect_film_in_r²SCAN": {"C_Q_MHz": 14.0, "η": 0.95}, "C_Q_MHz": {"r²SCAN": -21.5, "LAK": -21.4, "HSE06": -22.0}, "η": {"r²SCAN": 0.43, "LAK": 0.45, "HSE06": 0.44}}], "other_atoms_within_4_Å": {"columns": "the atom (and its neighbours), its distance from the defect in Å, C_Q in MHz in the perfect film in r²SCAN, the same here in r²SCAN, LAK and HSE06, and η here in r²SCAN", "rows": ["Zn 66 (4 O and 1 H, was 5 O) 2.11 17.0 -16.1 -16.4 -16.6 0.86", "O 72 (Ga2Zn) 2.51 5.00 5.57 5.21 5.76 0.54", "O 105 (Ga2Zn) 2.69 -4.71 4.80 4.50 4.96 0.84", "O 135 (Ga3) 2.72 5.84 6.31 5.95 6.49 0.41", "Ga 48 (4 O) 2.81 24.5 29.1 29.1 30.0 0.68", "Ga 57 (4 O) 2.83 16.2 14.1 14.2 14.7 0.40", "O 170 (Ga3) 2.86 6.09 6.09 5.70 6.30 0.34", "O 107 (Ga3) 2.92 6.13 5.81 5.42 6.03 0.50", "O 108 (Ga3) 2.96 5.34 5.42 5.11 5.57 0.32", "O 77 (Ga3) 3.02 5.66 6.34 5.99 6.49 0.12", "Ga 18 (4 O) 3.16 -12.3 -11.4 -11.4 -11.8 0.77", "O 91 (Ga2Zn) 3.31 5.81 5.88 5.50 6.06 0.34", "O 125 (Ga3) 3.34 5.80 5.47 5.18 5.59 0.50", "O 151 (Ga3) 3.37 4.44 4.32 4.08 4.47 0.84", "Ga 42 (5 O) 3.54 8.7 -16.7 -16.9 -17.3 0.77", "Ga 14 (4 O) 3.62 26.4 26.7 26.6 27.2 0.57", "O 74 (Ga2Zn) 3.76 4.74 4.70 4.42 4.84 0.21", "Ga 53 (5 O) 3.84 -11.4 -11.1 -11.2 -11.6 0.33", "Ga 49 (4 O) 3.88 -9.5 12.0 12.2 12.8 0.94"]}, "run_times": ["r²SCAN ground state, with core levels and field gradients, in VASP, 2 runs (174 atoms): 408 to 1,345 s each on 16 vCPUs (AMD EPYC).", "LAK ground state, with core levels and field gradients, in VASP (174 atoms): 489 s on 16 vCPUs (AMD EPYC).", "HSE06 ground state, with core levels and field gradients, in VASP (174 atoms): 2,464 s on 16 vCPUs (AMD EPYC)."]}